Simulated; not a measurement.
{"formula": "SnS2", "space_group": "R-3m", "property": "point defect", "of": {"defect": "O on S's site", "site": ["S", "6c", 0, 0, 0.1385]}, "method": {"name": "r²SCAN+rVV10 supercell at one k-point, searched from several starting structures in PBEsol, corrected for its size, and set against HSE06's band edges", "program": "VASP 6.6.1, with our DFT code for the band edges and the permittivity, and pydefect 0.10.1 for the correction", "known_error": "This sort of defect wasn't checked systematically, but donors' levels deeper than 0.1 eV were 0.4 eV from measured ones on average, and anion vacancies' 0.6 eV, and localised holes were up to 0.8 eV too deep; formation energies were 0.5 eV off for Schottky and Frenkel pairs, nearly all in halides, and a like calculation of neutral oxygen vacancies was 0.8 eV off."}, "notes": ["Charges from +2 to −2 were calculated, in a supercell of 63 atoms whose images lie 9.7 Å apart. There, at one mean-value k-point, away from Γ, VASP relaxed 19 defect structures with PBEsol, and then, with r²SCAN+rVV10, the best at each charge that the defect held. A relaxation stops, often at its first step in the second functional, once it is predicted to gain under 4 meV more in the first or 8 meV in the second, and that gain is counted. One that runs out of steps may have up to 50 meV left. The size correction (after Kumagai and Oba) uses a static permittivity of 5.6 to 16.9 by axis. Of three sites it is on the one that is lowest at a charge of 0, by 0.01 and 0.01 eV in PBEsol. Its other charges were started only there, and on another site its levels may differ.", "O₂ is taken as no richer than at 1000 K and 1 bar, and all else is at 0 K.", "The remaining notes are on the crystal's structure and ground state.", "The gap in r²SCAN+rVV10 is typically 20 to 30% too narrow, by our tests."], "caution": "Some of these results are doubtful; see the notes after them.", "values": {"host_band_gap_eV": 2.27, "stable_charges": [1, 0], "transition_levels": [{"charges": "+1/0", "above_valence_band_eV": 0.02, "below_conduction_band_eV": 2.25}], "formation_energy_with_fermi_level_at_valence_band_top_eV": {"+2": 0.71, "+1": 0.68, "0": 0.7}, "formation_energy_with_fermi_level_in_mid_gap_eV": 0.7, "growth_for_these_energies": {"favours_the_defect": "most", "chemical_potentials_from_elements_at_0_K_eV": {"O": -2.15, "S": 0.0}, "in_equilibrium_with": ["solid SnO₂ from the Materials Project"]}, "unpaired_electrons": {"+1": 1, "0": 0}}, "structure": {"cell": {"a": 3.661, "c": 53.699}, "sites": [["Sn", "3a", 0, 0, 0], ["Sn", "6c", 0, 0, 0.4445], ["S", "6c", 0, 0, 0.1385], ["S", "6c", 0, 0, 0.2494], ["S", "6c", 0, 0, 0.3606]], "relaxed_in": "r²SCAN+rVV10", "starting_structure": "a calculated one from the Materials Cloud three-dimensional crystals database, as copied in the data set Massive Atomic Diversity"}, "ground_state": {"method": "r²SCAN+rVV10", "program": "our DFT code", "energy_above_hull_meV_per_atom": 0, "magnetic_order": "none"}, "notes_on_the_results": {"notes": ["Aligned by the mean electrostatic potential, HSE06's valence-band top lies 0.39 eV below r²SCAN+rVV10's, and its conduction-band bottom 0.19 eV above r²SCAN+rVV10's, whose gap is 1.69 eV with the supercell's settings. These values leave out spin–orbit coupling, which hardly changes the ground state's gap. Unless it is said below, a deep level stays put while those edges move, so its depth changes by that edge's shift.", "At the level (+1/0) the hole is localised on a pair of S that were 3.61 Å apart, though it is at the point of spreading. Its energy is taken from the orbital that it empties, in the distorted cell with that orbital filled, since r²SCAN would spread it out, and moves with the valence-band top from r²SCAN to HSE06. In our tests holes that spread this far over their neighbours came out 0.2 to 0.3 eV too deep in a cell of the usual size.", "At a charge of 0, it has 3 Sn at 2.17 Å, where S had 3 Sn at 2.57 Å, and lies 0.7 Å off the site. At a charge of +1 the defect has the localised hole. It is shared by two S, which close from 3.61 to 3.41 Å and hold 29% of its orbital each.", "At a charge of +2 it or the atoms near it can rearrange, but the best such structure that was found misses being stable by 0.03 eV where it comes nearest: it has 1 S at 1.74 Å and 2 Sn at 2.15 Å, where S had 3 Sn at 2.57 Å (of which 1 Sn is now 3.53 Å away), and lies 2.3 Å off the site.", "These further numbers aren't settled. The distortion that traps the hole costs 0.36 eV, so that its light would peak at 1.89 eV.", "At a charge of +1 the hole is no deeper than so loose a carrier can come out too deep, so it may not be localised at all. The level (+1/0) lies so near the valence-band top that the charge +1 may not be stable. An electron that might trap itself beside it wasn't sought. Only the nearest neighbours are listed, so longer bonds may be left out."]}, "run_times": {"this_property": ["Our DFT code, r²SCAN single point, 2 runs (9 atoms): 4 s (49 k-points) and 8 s (200 k-points) on 4 vCPUs (AMD EPYC).", "Our DFT code, r²SCAN single point with band energies, 3 runs (9 atoms): from 6 s (49 k-points, bands at 28 k-points) to 8 s (49 k-points, bands at 39 k-points) on 4 vCPUs (AMD EPYC), summing to 21 s.", "Our DFT code, HSE06 single point with band energies (9 atoms, 49 k-points, bands at 2 k-points): 26 s on 16 vCPUs (AMD EPYC).", "Our DFT code, r²SCAN DFPT Γ-point phonons, permittivity and Born charges with their ground state (9 atoms, 100 k-points, further k-points of its own for the field's response): 23 s on 16 vCPUs (AMD EPYC).", "pydefect, finite-size charge corrections, 22 runs: 2 to 9 s each on 4 vCPUs, summing to 94 s.", "Its runs, timed or not, include those on the perfect crystal, and any on an element, but not those behind its hull of competing phases."]}}